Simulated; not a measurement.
{"formula": "SrGeWO6", "space_group": "P312", "property": "Seebeck coefficient against doping and temperature", "of": {"carriers": "electrons"}, "method": {"name": "Boltzmann equation at a constant relaxation time, on r²SCAN's bands with spin–orbit coupling", "program": "The DFT code and BoltzTraP2 26.3.1", "known_error": "In our only tests with gaps over 1 eV in r²SCAN, on three oxides and TiCoSb, whose gaps reach 2.2 eV, it fell short of all 14 measured coefficients, typically by a third."}, "notes": ["BoltzTraP2 interpolated the bands from 101 k-points that symmetry leaves distinct, and misses further points near the edges by about 3 meV.", "Each mass is that of one parabolic band with as many electrons and the same conductivity or Seebeck coefficient.", "The values without an axis are for grains of all orientations side by side.", "While one sign of carrier conducts, the coefficient depends on how the relaxation time changes with energy, and not on its length. The second set of values has scattering in proportion to the density of states, which in doped crystals missed measurements by more, nearly always falling short, and sometimes had the wrong sign.", "The highest power factor is sought among the dopings of 10¹⁷ to 10²¹ per cm³ that give the coefficient the carriers' own sign, and leave the Fermi level within 0.5 eV of the gap.", "Doping only moves the Fermi level in the static crystal's bands, which is crude at 10²¹ per cm³. Phonon drag and polarons are left out, and whether the crystal can be so doped or so heated isn't calculated.", "The remaining notes are on the crystal's structure and ground state.", "In a wide-gap oxide of Ti, V, Nb, Ta, Mo or W, the gap in r²SCAN is typically 0 to 15% below the measured edge of absorption, by our tests."], "structure": {"cell": {"a": 5.102, "c": 5.355}, "sites": [["Sr", "1a", 0, 0, 0], ["Ge", "1d", "1/3", "2/3", 0.5], ["W", "1f", "2/3", "1/3", 0.5], ["O", "6l", 0.0035, 0.3885, 0.6994]], "relaxed_in": "r²SCAN", "starting_structure": "a calculated one from the Open Quantum Materials Database"}, "values": {"net_doping_per_cm3": [1e+18, 1e+19, 1e+20, 1e+21], "seebeck_coefficient_microvolt_per_K": {"300 K": [-510, -314, -140, -35], "600 K": [-608, -411, -221, -67], "900 K": [-660, -462, -268, -94]}, "seebeck_coefficient_with_scattering_by_density_of_states_microvolt_per_K": {"300 K": [-450, -256, -89, -21], "600 K": [-545, -348, -162, -39], "900 K": [-601, -403, -212, -56]}, "seebeck_coefficient_by_axis_microvolt_per_K": {"a": {"300 K": [-512, -316, -142, -36], "600 K": [-611, -413, -224, -68], "900 K": [-663, -465, -270, -95]}, "c": {"300 K": [-493, -297, -117, -8], "600 K": [-569, -371, -178, -29], "900 K": [-613, -415, -220, -57]}}, "conductivity_over_relaxation_time_1e18_per_ohm_m_s": {"300 K": [0.031, 0.31, 2.9, 22], "600 K": [0.028, 0.28, 2.7, 21], "900 K": [0.025, 0.25, 2.4, 19]}, "conductivity_over_relaxation_time_by_axis_1e18_per_ohm_m_s": {"a": {"300 K": [0.043, 0.43, 4.1, 32], "600 K": [0.039, 0.39, 3.8, 30], "900 K": [0.035, 0.35, 3.4, 28]}, "c": {"300 K": [0.0069, 0.068, 0.59, 1.8], "600 K": [0.0049, 0.049, 0.43, 1.7], "900 K": [0.0036, 0.035, 0.32, 1.6]}}, "fermi_level_above_the_conduction_band_bottom_eV": {"300 K": [-0.09, -0.03, 0.06, 0.25], "600 K": [-0.24, -0.12, 0.02, 0.25], "900 K": [-0.41, -0.23, -0.04, 0.23]}, "conductivity_mass_in_electron_masses": {"300 K": [0.91, 0.92, 0.96, 1.3], "600 K": [1.0, 1.0, 1.1, 1.3], "900 K": [1.1, 1.1, 1.2, 1.5]}, "seebeck_mass_in_electron_masses": {"300 K": [1.1, 1.1, 1.2, 1.2], "600 K": [1.2, 1.2, 1.2, 1.2], "900 K": [1.2, 1.2, 1.2, 1.1]}, "highest_power_factor_over_relaxation_time_1e10_W_per_m_K2_s": {"300 K": 5.8, "600 K": 15, "900 K": 22}, "doping_at_that_power_factor_per_cm3": {"300 K": 1e+20, "600 K": 3e+20, "900 K": 4e+20}, "seebeck_coefficient_at_that_power_factor_microvolt_per_K": {"300 K": -122, "600 K": -149, "900 K": -165}, "gap_of_these_bands_eV": 2.97}, "ground_state": {"method": "r²SCAN", "program": "dft", "energy_above_hull_meV_per_atom": 90, "magnetic_order": "none"}, "notes_on_the_results": {"notes": ["The bands have a gap of 2.97 eV, against a gap of 3.01 eV without spin–orbit coupling.", "Within 0.3 eV of their bottom, the conduction bands have minima at Γ (one valley)."]}, "run_times": {"this_property": ["r²SCAN+SOC single point with band energies, 2 runs (9 atoms, 81 k-points): 13 s (bands at 55 k-points) and 14 s (bands at 76 k-points) on 16 vCPUs (Intel Xeon).", "r²SCAN+SOC single point with band energies (9 atoms, 81 k-points, bands at 6 k-points): 18 s on 4 vCPUs (Intel Xeon).", "BoltzTraP2, band interpolation and Boltzmann transport (9 atoms, 20 bands, 101 irreducible k-points): 21 s on 4 vCPUs (Intel Xeon).", "BoltzTraP2, band interpolation and search for valleys (9 atoms, 20 bands, 101 irreducible k-points): 9 s on 4 vCPUs (Intel Xeon).", "Together these used 10 vCPU-minutes."]}}